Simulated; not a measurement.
{"formula": "Mg2PdAg", "space_group": "P4/mmm", "property": "orbital make-up of the electronic states", "method": {"name": "r²SCAN, with Löwdin's projections of the states", "program": "our DFT code", "known_error": "In our tests on 61 crystals, our DFT code and VASP agreed within 0.05 eV on a centre and 1 point on a share nine times in ten, but another choice of orbitals often changes a share by 10 to 60% of itself, and typically moves a centre by 0.1 eV, or by 0.3 for an early metal's d and 0.7 for a metal's p."}, "notes": ["Our DFT code projects the states on free atoms' orbitals, made orthogonal by Löwdin's method, and our own script averages over energy, so counts and shares are approximate.", "A shell's centre is the mean energy of the middle 80% of its filled states, over all its element's atoms, and its marks are the means around their 10% and 90% points. Its count includes its share of the bonds, so a formally empty shell has one too.", "Energies are from the Fermi level, and states are counted down to −12 eV. A shell may have gaps between its marks, so its centre is a mean and needn't be a level. Weight in a distant band can pull a mark far out, and the centre too.", "Densities of states are of both spins, and are converged to about 5%, except beside narrow peaks and in dips. Those at the Fermi level are averaged over about 0.1 eV, so beside a steep edge they take in its tail."], "caution": "Some of these results are doubtful; see the notes after them.", "structure": {"cell": {"a": 3.197, "c": 6.61}, "sites": [["Mg", "2g", 0, 0, 0.2333], ["Pd", "1c", 0.5, 0.5, 0], ["Ag", "1d", 0.5, 0.5, 0.5]], "relaxed_in": "r²SCAN", "starting_structure": "a calculated one from the Materials Project"}, "values": {"filled_shells": {"Pd 4d": {"electrons_per_atom": 9.7, "centre_eV": -3.16, "lower_mark_eV": -4.3, "upper_mark_eV": -2.2}, "Ag 4d": {"electrons_per_atom": 9.9, "centre_eV": -5.38, "lower_mark_eV": -6.0, "upper_mark_eV": -4.5}}, "states_at_the_fermi_level_per_eV_per_atom": 0.32, "mean_states_per_eV_per_atom_in_ranges_from_the_fermi_level": {"−1.5 to 0 eV": 0.31, "−0.3 to 0 eV": 0.34, "0 to 0.3 eV": 0.31, "0 to 1.5 eV": 0.28}, "shares_at_the_fermi_level_percent": {"Pd 4d": 13, "Ag 4d": 2, "the rest": 84}, "states_at_the_fermi_level_per_eV_per_atom_of_its_element": {"Pd 4d": 0.17, "Ag 4d": 0.03}}, "ground_state": {"method": "r²SCAN", "program": "our DFT code", "energy_above_hull_meV_per_atom": 0, "magnetic_order": "none"}, "notes_on_the_results": {"notes": ["Within 1.5 eV of the Fermi level the density of states, per eV and atom and averaged over about 0.1 eV, is highest (0.36) at −0.35 eV. Within 1.5 eV of the Fermi level it is lowest (0.23) at the upper end of that range.", "The rest of the states lies in shells that aren't named, such as most elements' outer s, or in no orbital, as between the atoms. At the Fermi level it is so large that the named shells are a poor description. Most metals' empty p shells aren't projected on, so their neighbours' counts and shares take in part of that weight."]}, "run_times": {"this_property": ["Our DFT code, r²SCAN single point with density of states (4 atoms, 726 k-points, 4,410-point k-mesh for the density of states): 18 s on 4 vCPUs (AMD EPYC)."]}}